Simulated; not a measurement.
{"material": "amorphous Hf₅₀Mg₅₀ oxide", "nominal_atomic_percent": {"Hf": 20.0, "Mg": 20.0, "O": 60.0}, "how_its_cells_were_made": "The learned potential PET-MAD-S 1.6 cooled 6 melts of about 100 atoms (starting temperature 3900 to 4300 K) at 87 to 270 K/ps, with its pressure corrected to DFT's, to 45% of their starting temperature, and then to 300 K in a few ps. VASP, in r²SCAN+rVV10 without spin, then relaxed each glass's atoms and volume at 0 K. Springs kept the hot anions from pairing. So fast a quench leaves more disorder than a real glass has, and the composition may really crystallise or unmix.", "cell": "Number 4 of 6. One cell's values scatter about the glass's.", "atoms_in_the_cell": {"Hf": 20, "Mg": 20, "O": 60}, "structure": {"method": "A learned potential's quench, last relaxed in r²SCAN+rVV10 by our DFT code.", "cubic_cell_side_angstrom": 10.53, "positions_angstrom": {"Hf": [[7.75, 7.63, 2.58], [0.75, 2.1, 4.24], [5.88, 3.88, 9.04], [4.5, 8.57, 4.12], [6.52, 6.4, 6.13], [3.5, 6.14, 8.25], [6.43, 0.39, 9.37], [1.43, 2.84, 1.04], [1.78, 9.76, 2.07], [9.85, 9.72, 4.87], [0.58, 4.13, 8.82], [8.4, 3.76, 6.86], [3.02, 0.34, 5.76], [3.97, 2.22, 3.57], [2.67, 5.27, 3.34], [9.51, 8.88, 8.13], [6.77, 7.19, 9.14], [1.92, 9.66, 9.11], [6.48, 4.18, 3.84], [4.86, 8.79, 0.88]], "Mg": [[2.19, 6.58, 0.54], [9.39, 1.26, 9.46], [5.98, 1.69, 6.42], [3.66, 4.05, 6.12], [9.69, 4.8, 3.21], [5.54, 5.73, 1.13], [1.91, 7.56, 5.58], [9.47, 6.7, 5.95], [4.55, 9.04, 7.64], [6.28, 0.19, 2.97], [5.26, 2.18, 0.95], [8.34, 1.89, 4.18], [9.86, 7.69, 0.45], [8.35, 3.39, 0.96], [9.33, 0.37, 1.63], [3.24, 2.29, 8.39], [0.99, 4.6, 5.93], [7.19, 9.53, 6.02], [0.12, 7.4, 3.11], [0.23, 1.59, 7.13]], "O": [[9.01, 7.92, 4.29], [2.99, 8.09, 8.45], [3.99, 6.99, 1.17], [7.89, 7.79, 7.09], [1.89, 5.65, 9.35], [5.2, 5.79, 9.62], [6.0, 8.79, 2.64], [4.45, 4.26, 3.16], [7.17, 2.84, 5.4], [9.31, 6.36, 2.02], [5.78, 0.22, 0.84], [2.94, 9.72, 0.24], [0.45, 8.39, 9.47], [7.02, 2.52, 7.98], [7.72, 10.51, 4.31], [1.12, 7.92, 1.49], [8.23, 10.17, 9.12], [5.01, 2.02, 9.5], [5.6, 8.99, 9.4], [7.18, 5.19, 7.93], [5.94, 10.48, 7.29], [9.94, 0.8, 3.51], [9.6, 2.75, 8.2], [10.08, 5.13, 7.2], [6.6, 5.93, 2.91], [6.4, 3.89, 0.5], [1.04, 8.99, 3.89], [0.99, 0.54, 5.72], [4.16, 4.08, 8.01], [2.59, 5.79, 6.48], [3.41, 8.93, 5.87], [10.23, 3.76, 0.09], [0.28, 0.22, 8.54], [8.25, 1.52, 0.47], [3.23, 7.02, 4.03], [0.35, 3.27, 2.73], [1.61, 3.15, 7.19], [2.35, 3.6, 4.53], [5.37, 4.92, 5.49], [4.12, 2.14, 5.82], [8.22, 3.53, 2.95], [2.37, 0.94, 3.71], [3.64, 9.39, 2.5], [8.11, 5.32, 5.3], [5.9, 2.17, 2.97], [9.01, 10.27, 6.57], [9.9, 2.89, 5.48], [4.73, 0.15, 4.41], [0.16, 8.21, 6.44], [2.05, 4.88, 1.55], [8.96, 9.01, 1.69], [5.25, 7.15, 7.5], [0.67, 5.82, 4.29], [3.08, 0.33, 7.8], [6.18, 8.03, 5.06], [1.9, 2.77, 9.67], [8.7, 7.38, 9.43], [6.65, 7.39, 0.65], [0.75, 0.8, 1.15], [3.35, 2.28, 1.66]]}}, "density": {"method": "The volume that VASP's r²SCAN+rVV10 gave after the learned potential's quench.", "known_error": "It was 4% from the measured density (root mean square) in 45 oxide glasses and dense films.", "g_per_cm3": 7.13}, "thermal_conductivity": {"method": "Calculated by the harmonic theory of Allen and Feldman, in r²SCAN+rVV10 without spin, by our plane-wave PAW DFT code. That relaxed the cell's atoms again at its volume, to 0.003 eV/Å, and found its force constants by perturbation theory, at 500 eV and Γ. They were interpolated to 4×4×4 wavevectors, with the long-ranged forces of the Born charges. A mode's diffusivity sums its couplings to the others by the heat flux, and we gave that sum's delta function a Gaussian's standard deviation of 1.2 meV, which is four spacings of the lower half of the modes. The modes have Bose–Einstein statistics, and the structure is frozen at every temperature. Anharmonicity, the long free paths of sound waves, any electrons' heat and a film's interfaces are left out.", "known_error": "It usually reads low, and it failed its check on films. For about 55 bulk oxide glasses at room temperature, it gave a median 0.8 of the measured value, and 0.65 to 1.1 for eight in ten. About a quarter of those were measured as diffusivities, which we multiplied by our own heat capacities. For 19 oxide and nitride films the median was 0.8 too, but that range was 0.5 to 1.6, and it predicted the changes between one laboratory's films no better than assuming none. In–Zn and In–Ga–Zn oxides read 0.45 to 0.75, and no oxide of Hf or Zr could be checked. Other temperatures are nearly unchecked, and the cold values can be much lower still, as Si₃N₄'s was at 100 K.", "at_300_k_w_per_m_k": 0.893, "along_x_y_and_z_at_300_k_w_per_m_k": [0.898, 0.852, 0.928], "by_temperature_w_per_m_k": {"100 K": 0.395, "150 K": 0.58, "200 K": 0.721, "250 K": 0.822, "300 K": 0.893, "400 K": 0.979, "500 K": 1.03, "600 K": 1.05}}, "dielectric_response": {"method": "Perturbation theory in r²SCAN+rVV10 by our DFT code, on a shifted 2×2×2 mesh, with the ions' part from the harmonic modes at Γ. One soft mode can dominate that part in a cell.", "known_error": "These weren't themselves checked against measurements. In 356 oxide cells both constants were a median 2% above those of a method in VASP, whose static constant erred by about 25% against measured oxides. That one was 1.6 to 1.8 times too high for five of nine films with much La or Zr, and only 0.4 to 0.6 of the four highest measured constants, those of Nb₂O₅, SrTa₂O₆, LaLuO₃ and a bismuth borate.", "electronic_dielectric_constant": 3.81, "static_dielectric_constant": 16.7, "mean_born_charges_e": {"Hf": 4.75, "Mg": 2.09, "O": -2.28}}, "notes_on_the_results": {"remarks": ["2 of the 6 melts showed Bragg peaks at first, and ended amorphous only when cooled again, faster."]}, "run_times": ["r²SCAN+rVV10 relaxation, perturbation theory with a field and Allen–Feldman sums in our DFT code (100 atoms): 556 s on 16 vCPUs (AMD EPYC)."]}